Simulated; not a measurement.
{"formula": "BiMgCo3O8", "space_group": "R-3m", "property": "refractive index and optical absorption", "method": {"name": "r²SCAN+U by independent particles, moved to HSE06's gap, without excitons, local fields, phonons or spin–orbit coupling", "program": "dft"}, "notes": ["The onsets share the error of HSE06's gap. In our tests on eight compounds of Cr, Fe, Co or Ni without moments, HSE06's gap was always wider than the measured one, by 0.5 to 2.3 eV, about as much as it lay above plain r²SCAN's.", "The remaining notes are on the crystal's structure and ground state.", "In a compound of low-spin Fe, Co or Ni without moments, the gap in r²SCAN+U can be too wide as well as too narrow."], "caution": "Some of these results are doubtful; see the notes after them.", "structure": {"cell": {"a": 5.706, "c": 15.498}, "sites": [["Bi", "3a", 0, 0, 0], ["Mg", "3b", 0, 0, 0.5], ["Co", "9d", 0.5, 0, 0.5], ["O", "6c", 0, 0, 0.229], ["O", "18h", 0.1552, 0.8448, 0.0993]], "relaxed_in": "r²SCAN+U (U = 2.3 eV on Co)", "starting_structure": "a calculated one from the Materials Project"}, "values": {"refractive_index_at_long_wavelengths": 2.54, "electronic_permittivity": 6.43, "refractive_index_at_589_nm": 3.07, "refractive_index_at_589_nm_by_polarisation": {"across c": 3.0, "along c": 3.21}, "birefringence_at_long_wavelengths": 0.319, "birefringence_at_589_nm": 0.212, "abbe_number": null, "onset_of_direct_absorption_at_1_per_μm_eV": 1.67, "onset_above_band_gap_eV": 0.64, "onset_of_direct_absorption_at_10_per_μm_eV": 2.7, "direct_absorption_at_589_nm_per_μm": 3.3, "efficiency_of_an_ideal_solar_cell_0.5_μm_thick_by_direct_absorption_percent": 14.3}, "ground_state": {"method": "r²SCAN+U", "program": "dft", "energy_above_hull_meV_per_atom": 86, "magnetic_order": "none"}, "notes_on_the_results": {"notes": ["The shift to HSE06's gap, of 0.81 eV, is probably set by d or f levels. It would then be false for the other transitions, and this spectrum far from the real one.", "Every transition is moved up by 0.81 eV, which makes the least direct gap 1.58 eV, as in HSE06. The band gap in HSE06 is 1.03 eV, and without phonons nothing is absorbed between the two.", "The transition across r²SCAN+U's least direct gap, at Γ, is forbidden or nearly so: its Kane energy 2|p|²/m is under 0.01 eV. No transition at that point up to 3.0 eV higher has a mean Kane energy of 1 eV.", "Some polarisation reaches 1 per μm at 1.61 eV, and at 1.73 eV all of them do, a spread of 0.11 eV. By axis, it is first reached at 1.73 eV across c and 1.61 eV along c.", "Up to 9 eV, the mean ε₂, smoothed by 0.1 eV, has 5 peaks, of which the lowest in energy and the most prominent are 1.2 at 2.2 eV, 11 at 3.0 eV, 7.1 at 4.9 eV and 5.3 at 7.6 eV.", "Light of 589 nm lies above the direct gap, so the index there is the real part of a complex one, which we haven't tested and which can change fast with the wavelength. The mean index rises by 0.5074 from 656 to 486 nm, for an Abbe number of 4.1, which doesn't count, since the crystal absorbs at or near those wavelengths.", "Sunlight (AM1.5G) offers 46.5 mA/cm² above the band gap of 1.03 eV, of which a film 500 nm thick on a mirror, with no reflection at its front, absorbs 21.6 by direct transitions. With only the radiative loss of a perfect absorber with that gap, a film's efficiency would be 14.3%. With so indirect a gap a real film also absorbs with a phonon's help, as silicon does, and could be far more efficient. That is as uncertain as the absorption near the edge.", "The shift exceeds the gap that it corrects, so the strength of the absorption near the edge is uncertain. If p, d or f levels of Bi form a band edge, spin–orbit coupling mixes them, which can brighten a weak or forbidden transition, though not one that parity forbids, and can shrink the spread between polarisations.", "If this gap lies between the filled and the empty d levels of Co, HSE06 may overstate it, since in pyrite it sets such levels over 1 eV farther apart than GW does (Zhang and Jiang, 2021, Front. Chem. 9, 747972). The onsets would then be too high, and the index too low.", "The remaining notes are on the crystal's structure and ground state.", "Learned potentials relaxed some other structures of this formula and put them higher, and DFT didn't calculate them, so one may still be lower."], "on_the_method": {"known_error": "In our test on pyrite, in which so large a shift was set by d levels, this method put the edge of absorption over 1 eV too high."}}, "run_times": {"this_property": ["HSE06 single point with band energies (13 atoms, 100 k-points, bands at 3 k-points): 28 s on 16 vCPUs (AMD EPYC).", "r²SCAN+U single point with independent-particle optics (13 atoms, 320 k-points, 112 bands, k·p interpolation between the k-points): 54 s on 4 vCPUs (AMD EPYC).", "r²SCAN+U single point with independent-particle optics (13 atoms, 320 k-points, 1 k-point for the optics, 32 empty bands): 21 s on 4 vCPUs (AMD EPYC).", "Together these used 12 vCPU-minutes."]}}